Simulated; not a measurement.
{"series": "Pt(CH3)2(CO)2*, on the clean faces of conductors", "what_changes": "the face", "about": "These values are gathered from the members' own records, and the series may have further members that aren't given here. A pair of members is compared in the methods that have both. The methods disagree on it if two put it in opposite orders, each by more than any stated margin, and it's otherwise too close to tell if one is within that margin. Signs are counted likewise. A percentage is null where the mean size is within the margin. Agreement between methods doesn't show that they're right.", "quantities": [{"quantity": "the energy of Pt(CH3)2(CO)2(g) → Pt(CH3)2(CO)2*, in eV", "methods_and_checks": ["Plane-wave PAW DFT. rev-vdW-DF2 made the structures and vibrations, from starts that learned potentials proposed, and r²SCAN+rVV10, optB88-vdW and RPBE are single points on those structures. optB88-vdW is close kin to rev-vdW-DF2, so their agreement shows little, and RPBE has no dispersion, so it binds large fragments too weakly. A star marks what is adsorbed. Each fragment is alone in its cell on a clean face, where a film that grows is crowded and rough. Energies are electronic, with no zero-point energy unless they say so. Against 9 binding energies of H, O and small molecules on Ru, Rh and Ir, derived from measurements, the mean absolute error was 0.33 eV (29% of the mean size) in rev-vdW-DF2, 0.49 (43%) in r²SCAN+rVV10, 0.33 (29%) in optB88-vdW and 0.29 (25%) in RPBE. In rev-vdW-DF2, all of them were too strong. RPBE's error is mostly that of NH₃ and two alkanes, which it binds too weakly or not at all. In rev-vdW-DF2, 7 differences between them of over 0.2 eV (0.61 on average) were 25% off, and 100% had the right sign. So rev-vdW-DF2 missed our pass mark (0.2 eV and 25%, with differences under 50% off and 85% right in sign). Trends between faces are barely tested. No measured case had a halogen, a precursor or a large ligand, or was on Mo or a compound. In all 26 whole reactions that were checked against tabulated enthalpies (of metal halides, carbonyls and RuO₄), all four methods put the way from the gaseous precursor to the film too far uphill, by a mean 1.6 to 1.9 eV a molecule (47% to 57% of the mean size). Their spread doesn't show this error, and how it's shared among the steps is unknown."], "members": [{"member": "Pt(111)", "rev-vdW-DF2": -2.74, "r²SCAN+rVV10": -3.23, "optB88-vdW": -2.74, "RPBE": -1.11}, {"member": "PtSi(011)", "rev-vdW-DF2": -1.35, "r²SCAN+rVV10": -1.64, "optB88-vdW": -1.43, "RPBE": -0.2}], "agreement": {"margin": 0.05, "all methods but RPBE": {"on_each_member's_sign": {"agree": 2, "disagree": 0}, "on_each_pair's_order": {"agree": 1, "disagree": 0}}, "all methods": {"on_each_member's_sign": {"agree": 2, "disagree": 0}, "on_each_pair's_order": {"agree": 1, "disagree": 0}}, "r²SCAN+rVV10 against rev-vdW-DF2": {"on_each_member's_sign": {"agree": 2, "disagree": 0}, "on_each_pair's_order": {"agree": 1, "disagree": 0}, "mean_difference": -0.39, "mean_absolute_difference_as_percent_of_the_mean_size": 19.1, "mean_absolute_difference_in_changes_between_members_as_percent_of_their_mean_size": 14.4}, "optB88-vdW against rev-vdW-DF2": {"on_each_member's_sign": {"agree": 2, "disagree": 0}, "on_each_pair's_order": {"agree": 1, "disagree": 0}, "mean_difference": -0.04, "mean_absolute_difference_as_percent_of_the_mean_size": 2.0, "mean_absolute_difference_in_changes_between_members_as_percent_of_their_mean_size": 5.8}, "RPBE against rev-vdW-DF2": {"on_each_member's_sign": {"agree": 2, "disagree": 0}, "on_each_pair's_order": {"agree": 1, "disagree": 0}, "mean_difference": 1.39, "mean_absolute_difference_as_percent_of_the_mean_size": 68.0, "mean_absolute_difference_in_changes_between_members_as_percent_of_their_mean_size": 34.5}}}]}